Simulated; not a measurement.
{"formula": "ZnMn4S8", "space_group": "R-3m", "property": "relaxed structure and formation energy", "method": {"name": "r²SCAN", "program": "dft", "known_error": "On magnetic metals in our tests, it missed measured formation enthalpies by 0.08 eV per atom and volumes by 2% on average. Its competing phases and elements may have used any of our builds. Put on one zero, their energies agreed within 0.13 meV per atom in nine of ten, but about one magnetic run in fifty ended in another state."}, "notes": ["A learned potential took the relaxation's first steps, and DFT finished it. No distortion of lower symmetry was looked for, except any that an order of spins or orbitals brings, so the crystal may be unstable against one.", "The hull is built from a list of measured and predicted phases of these elements, in the same method. Most of those were relaxed by a learned potential and then loosely by DFT, which in a few left the potential's cell as it was.", "In our tests the cohesive energies of 22 transition metals missed by 0.4 eV per atom on average, and a compound carries its elements' errors in proportion.", "The states at the Fermi level are averaged over about 0.1 eV.", "A label such as Mn1 counts that element's sites, in the structure's order.", "The formation energy is relative to hcp Zn, antiferromagnetic δ-Mn (lower in r²SCAN than its usual form) and orthorhombic S₈.", "The relaxed crystal is itself among the listed phases, one from the Materials Project.", "Without a U, r²SCAN can turn an insulating sulfide or selenide with moments into a metal, as r²SCAN did GaV₄S₈ in our tests, though most such metals had no gap in HSE06 either.", "r²SCAN can give a metal moments that are too large, or that the real one lacks, and can choose the wrong order."], "caution": "Some of these results are doubtful; see the notes after them.", "values": {"formation_energy_eV_per_atom": -0.798, "energy_above_hull_meV_per_atom": 67, "cohesive_energy_eV_per_atom": 3.72, "band_gap_eV": 0.0, "states_at_fermi_level_per_eV_per_atom": 0.21, "unenhanced_sommerfeld_coefficient_mJ_per_K2_per_mol_of_atoms": 0.5, "density_g_per_cm3": 3.7, "volume_Å3_per_atom": 18.68, "magnetic_order": "ferrimagnetic", "kind_of_order_is_decided_in_this_method": true, "net_moment_μB_per_formula_unit": 4.46, "dimensions_of_bonding": 3, "is_polar": false, "nearest_neighbours_Å": {"Mn–S": 2.36, "Zn–S": 2.5}, "neighbours": {"Zn": "6 S at 2.50 Å [ZnS₆ octahedron, angles 82 to 98°]", "Mn1": "6 S at 2.47 Å [MnS₆ octahedron, angles 87 to 93°]", "Mn2": "6 S (4 at 2.36 and 2 at 2.37 Å) [MnS₆ octahedron, angles 87 to 93°]", "S1": "3 Mn at 2.37 Å", "S2": "3 Mn (2 at 2.36 and 1 at 2.47 Å) and 1 Zn at 2.50 Å"}, "shortest_distances_of_other_pairs_Å": {"Mn–Mn": 3.44, "Zn–Mn": 3.57}, "lowest_mixture_of_other_formulas": [{"formula": "MnS2", "space_group": "P-3m1", "share_of_atoms": 0.692, "formation_energy_eV_per_atom": -0.782, "structure_is_by_analogy": true}, {"formula": "MnS", "space_group": "F-43m", "share_of_atoms": 0.154, "formation_energy_eV_per_atom": -1.12, "structure_is_from": "the Materials Project"}, {"formula": "ZnS", "space_group": "F-43m", "share_of_atoms": 0.154, "formation_energy_eV_per_atom": -0.982, "structure_is_from": "the Materials Project"}], "energy_above_that_mixture_meV_per_atom": 67}, "structure": {"cell": {"a": 6.883, "c": 17.761}, "sites": [["Zn", "3a", 0, 0, 0], ["Mn", "3b", 0, 0, 0.5], ["Mn", "9d", 0.5, 0, 0.5], ["S", "6c", 0, 0, 0.2395], ["S", "18h", 0.1592, 0.8408, 0.0912]], "relaxed_in": "r²SCAN", "before_relaxation": {"source": "a calculated one from the Materials Project", "space_group": "R-3m", "cell": {"a": 6.722, "c": 18.343}, "sites": [["Zn", "3a", 0, 0, 0], ["Mn", "3b", 0, 0, 0.5], ["Mn", "9d", 0.5, 0, 0.5], ["S", "6c", 0, 0, 0.2384], ["S", "18h", 0.162, 0.838, 0.0934]]}}, "notes_on_the_results": {"notes": ["Through its 6 S, Zn shares edges with 6 Mn, and corners with 6 Mn. Through its 6 S, Mn1 shares edges with 6 Mn, and corners with 6 Zn. Through its 6 S, Mn2 shares edges with 2 Zn and 6 Mn.", "Another structure of this formula, one from Alexandria in space group F-43m, lies 35 meV per atom below the crystal. That structure has a formation energy of −0.833 eV per atom and 18.7 Å³ per atom, and is listed with 13 atoms in its primitive cell. On its own mesh of k-points, that structure's gap is zero in r²SCAN (a full calculation may find another magnetic order, and a gap that differs by about 1 eV).", "The MnS in the mixture lies 45 meV per atom below its usual form, which is in space group Fm-3m (COD 9008675).", "The Mn ions lie on a symmetry axis and, by a rough count from the net moment, may have their d level partly filled, and no run started from a Jahn–Teller distortion that alternates from ion to ion. So r²SCAN could have missed a gap that needs such a distortion, or an order of the orbitals or charges."]}, "run_times": {"relaxation_and_ground_state": ["The learned potential PET-OMat, first guess at the structure, which DFT may not use (13 atoms): 7 s on 4 vCPUs (Intel Xeon).", "r²SCAN single point, 13 runs (spin-polarised): from 7 s (13 atoms, 50 k-points) to 1.8 min (13 atoms, 392 k-points) on 4 vCPUs, summing to 8.8 min.", "r²SCAN single point (13 atoms, 7×7×7 k-mesh, spin-polarised): 7 s on 16 vCPUs (Intel Xeon 6975P-C).", "r²SCAN relaxation, 3 runs (spin-polarised): from 33 s (13 atoms, 196 k-points, 5 steps) to 2.9 min (26 atoms, 108 k-points, 5 steps) on 4 vCPUs, summing to 4.2 min.", "r²SCAN single point with band energies, 4 runs (13 atoms, 392 k-points, spin-polarised): from 26 s (bands at 6 k-points) to 59 s (bands at 111 k-points) on 4 vCPUs (Intel Xeon), summing to 2.6 min.", "Together these used 64 vCPU-minutes."]}}